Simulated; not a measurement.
{"formula": "Ni2FePdO6", "space_group": "R3", "property": "Bader charges", "method": {"name": "r²SCAN+U (U = 2.4 eV on Ni and 2.5 eV on Fe), with Bader's analysis of the density", "program": "our DFT code", "known_error": "In our tests on over 100 crystals, our DFT code's and VASP's mean charges of an element differed by 0.01 e in the median, and by about 0.3 e at most, in perchlorates, where our DFT code's match a calculation with all the electrons."}, "notes": ["A Bader charge is not an oxidation state: in a salt it's usually smaller, and in an alloy it also counts how the atoms share the space.", "Our own script averages the atoms' charges, and gives any maximum of the density on a bond between two like atoms of a non-metal or metalloid to those atoms.", "Electrons between the atoms, as in an electride, count as an atom's unless the density has a maximum there.", "The remaining notes are on the crystal's structure and ground state.", "r²SCAN+U can choose the wrong magnetic order, or give one to a crystal that really has none."], "caution": "The crystal's structure or ground state is in some doubt; see the notes after the results.", "structure": {"cell": {"a": 5.042, "c": 13.654}, "sites": [["Ni", "3a", 0, 0, 0], ["Ni", "3a", 0, 0, 0.2986], ["Fe", "3a", 0, 0, 0.5023], ["Pd", "3a", 0, 0, 0.8018], ["O", "9b", 0.003, 0.305, 0.3977], ["O", "9b", 0.0286, 0.6658, 0.5649]], "relaxed_in": "r²SCAN+U (U = 2.4 eV on Ni and 2.5 eV on Fe)", "starting_structure": "a calculated one, made by putting other elements into a structure from the Materials Project or the Crystallography Open Database and relaxing it with the learned potential PET-OMat"}, "values": {"mean_charges_e": {"Ni": 1.41, "Fe": 1.91, "Pd": 1.49, "O": -1.03}, "mean_basin_volumes_Å3": {"Ni": 8.2, "Fe": 7.6, "Pd": 10.9, "O": 10.9}}, "ground_state": {"method": "r²SCAN+U", "program": "our DFT code", "energy_above_hull_meV_per_atom": 55, "magnetic_order": "ferrimagnetic", "kind_of_order_is_decided_in_this_method": false}, "notes_on_the_results": {"notes": ["The remaining notes are on the crystal's structure and ground state.", "The magnetic order is undecided, since the lowest states are too close to rank with confidence.", "Against the structure on which the magnetic orders were first compared, the lowest one's relaxation shifts atoms by up to 0.08 Å.", "The Fe ions lie on a symmetry axis and, by a rough count from the net moment, may have their d level partly filled, and no run started from a Jahn–Teller distortion that alternates from ion to ion. So r²SCAN+U could have missed a gap that needs such a distortion, or an order of the orbitals or charges.", "The crystal comes out as a metal with its U, which suits insulators: a U favours moments, and an order of charges or orbitals that would open a gap can be missed."]}, "run_times": {"this_property": ["Our DFT code, r²SCAN+U single point with Bader charges (10 atoms, 10×10×10 k-mesh, spin-polarised): 54 s on 16 vCPUs (AMD EPYC)."]}}